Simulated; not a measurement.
{"formula": "K4CaU3O12", "space_group": "Im-3m", "property": "large polarons", "method": {"name": "r²SCAN, by Fröhlich's model and Feynman's solution of it, from the band masses, the Born charges and the vibrations at Γ", "program": "dft", "known_error": "In our tests on six simple semiconductors and halides, the electrons' coupling lay within 20% of the value that follows from measurements in five (listed by Devreese, arXiv:cond-mat/0004497) and was half of it in CuCl (whose measured phonon we took from memory), and holes, edges of d or f bands and compounds of Pb, Bi or Po weren't tested."}, "notes": ["Spin–orbit coupling is left out. Where an edge is made of the levels of U, other than s levels, it can change that carrier's mass severalfold, and the other values change with the mass.", "Masses are in electron masses, at the polar phonons' energy from each band edge, and α is the Fröhlich coupling. The model leaves out short-range forces, which can trap a carrier whatever its α.", "The remaining notes are on the crystal's structure and ground state.", "Where empty 5f levels set the gap, that in r²SCAN can be far narrower than a hybrid functional's, and we haven't tested it against measurement.", "With spin–orbit coupling a gap in r²SCAN is usually too narrow, so it needn't be nearer the real one than the gap without."], "caution": "Some of these results are doubtful; see the notes after them.", "values": {"electron_frohlich_coupling": null, "electron_polaron_binding_meV": null, "electron_polaron_mass_m_e": null, "hole_frohlich_coupling": null, "hole_polaron_binding_meV": null, "hole_polaron_mass_m_e": null, "mean_longitudinal_polar_phonon_meV": null}, "structure": {"cell": {"a": 8.602}, "sites": [["K", "8c", 0.25, 0.25, 0.25], ["Ca", "2a", 0, 0, 0], ["U", "6b", 0, 0.5, 0.5], ["O", "12d", 0.25, 0, 0.5], ["O", "12e", 0.2734, 0, 0]], "relaxed_in": "r²SCAN", "starting_structure": "a measured one from the Crystallography Open Database"}, "ground_state": {"method": "r²SCAN", "program": "dft", "energy_above_hull_meV_per_atom": 0, "magnetic_order": "none"}, "notes_on_the_results": {"notes": ["A vibration at Γ is too near zero to tell whether the crystal would distort. It lies at 21i cm⁻¹, and its kinetic energy is 100% O.", "ε∞ is 4.12. What follows is for the undistorted crystal, and leaves out any vibration that stays imaginary with the long wave's own field. By the others, 1/ε∞ − 1/ε₀, as a mean over directions, is 0.174. The longitudinal polar modes that screen most lie between 37 and 94 meV. Of all this, only ε∞ counts as a value.", "Electrons: the conductivity mass is 41, and α uses ⟨√m⟩² = 20. Summed over the polar modes, α is 11.60, and with a mean phonon of 66 meV the length √(ħ/2mω) is 1.7 Å. The polaron is bound by 1140 meV, and its mass is 11000. The polaron's binding and mass are unsure, since so strongly coupled a carrier may well trap itself and hop, which a large polaron's model doesn't describe. None of these numbers for the electrons counts as a value, since the crystal may distort.", "Holes: the conductivity mass is 2.8, and α uses ⟨√m⟩² = 3.6, over 3 bands. Summed over the polar modes, α is 4.93, and with a mean phonon of 66 meV the length √(ħ/2mω) is 4.0 Å. The polaron is bound by 351 meV, and its mass is 19. With the band's anisotropy, the coupling is taken to add to the polaron's mass as α = 5.98 would in a round band. The bands' mixing, which is left out, would make the polaron heavier. By direction and band, the masses run from about 0.61 to 23 or more, so one mass stands for them only roughly. The polaron's mass is unsure, since at so strong a coupling it rises steeply with any error in α, and the carrier may trap itself. None of these numbers for the holes counts as a value, since the crystal may distort."]}, "run_times": {"this_property": ["r²SCAN DFPT Γ-point phonons, permittivity and Born charges with their ground state (20 atoms, 4×4×4 k-mesh, 4×4×4 k-mesh for the field's response in a reduced basis): 4.0 min on 16 vCPUs (AMD EPYC).", "r²SCAN single point with band energies, 2 runs (20 atoms, 3×3×3 k-mesh, bands at 49 k-points): 6 to 7 s each on 16 vCPUs (AMD EPYC).", "Together these used 67 vCPU-minutes."]}}